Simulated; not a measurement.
{"formula": "Mg3AgIn", "space_group": "Pm-3m", "property": "plasma frequency and Fermi velocity", "method": {"name": "r²SCAN", "program": "The DFT code and BoltzTraP2 26.3.1", "known_error": "In our tests on 28 metals, its plasma frequencies missed the measured ones by 13% in the median and were mostly too high, most of all in the magnets Fe and FeSn, at 1.7 and 2.6 times the measured."}, "notes": ["BoltzTraP2 interpolated the bands from 1120 irreducible k-points. The sums over the Fermi surface are at 300 K, without spin–orbit coupling. The plasma frequency is Drude's, unscreened. All electrons are taken to have one mean free path λ, which isn't calculated. Correlations that make electrons heavier are left out."], "values": {"plasma_frequency_eV": 5.87, "rms_fermi_velocity_1e5_m_per_s": 9.69, "resistivity_times_mean_free_path_1e-16_ohm_m2": 14.5}, "structure": {"cell": {"a": 6.812}, "sites": [["Mg", "1a", 0, 0, 0], ["Mg", "8g", 0.2697, 0.2697, 0.2697], ["Ag", "3c", 0, 0.5, 0.5], ["In", "3d", 0.5, 0, 0]], "relaxed_in": "r²SCAN", "starting_structure": "a calculated one from the Alexandria database"}, "ground_state": {"method": "r²SCAN", "program": "dft", "energy_above_hull_meV_per_atom": 44, "magnetic_order": "none"}, "notes_on_the_results": {"notes": ["On their own k-mesh, these sums have 0.30 states per eV and atom at the Fermi level."]}, "run_times": {"this_property": ["r²SCAN single point with band energies (15 atoms, 128 k-points, bands at 19 k-points): 12 s on 4 vCPUs (Intel Xeon).", "r²SCAN single point with band energies, 10 runs (15 atoms, 128 k-points): from 7 s (bands at 40 k-points) to 55 s (bands at 440 k-points) on 16 vCPUs, summing to 4.2 min.", "BoltzTraP2, band interpolation and Boltzmann transport, 6 runs (15 atoms, 10 bands): from 7 s (19 irreducible k-points) to 32 s (1,120 irreducible k-points) on 4 vCPUs (AMD EPYC), summing to 92 s.", "Together these used 73 vCPU-minutes."]}}